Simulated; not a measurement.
{"formula": "CaH2", "space_group": "Pnma", "property": "relaxed structure and ground state", "method": {"name": "revPBE", "program": "dft", "in_general": "The crystal is relaxed with density functional theory in a plane-wave PAW code, using revPBE, a GGA functional, with spin. DFT starts from a learned potential's guess (PET-MAD or PET-OMat) where that lies near the starting structure, and from the starting structure too where the guess goes far. A few collinear magnetic orders are tried wherever a moment survives, and the relaxation keeps the starting symmetry unless such an order lowers it. All this is at 0 K, for perfectly ordered crystals, without zero-point energy, spin–orbit coupling, a Hubbard U or long-range dispersion forces."}, "values": {"volume_Å3_per_atom": 12.28, "density_g_per_cm3": 1.9, "formation_energy_eV_per_atom": -0.483, "band_gap_eV": 3.1, "least_direct_gap_eV": 3.78, "magnetic_order": "none"}, "structure": {"cell": {"a": 5.974, "b": 3.612, "c": 6.832}, "sites": [["Ca", "4c", 0.2393, 0.25, 0.1093], ["H", "4c", 0.3561, 0.25, 0.4271], ["H", "4c", 0.4746, 0.25, 0.8245]], "relaxed_in": "revPBE", "starting_structure": "a measured one from the Crystallography Open Database", "before_relaxation": {"space_group": "Pnma", "cell": {"a": 5.97, "b": 3.602, "c": 6.834}, "sites": [["Ca", "4c", 0.2396, 0.25, 0.1099], ["H", "4c", 0.362, 0.25, 0.428], ["H", "4c", 0.471, 0.25, 0.828]]}}, "measured": ["Measured at 150 K: a = 5.970 Å, b = 3.602 Å and c = 6.834 Å (Lang et al., Journal of the American Chemical Society, 2010; COD 4103660). The relaxed volume is 0.3% larger. In the measured cell, the relaxed fractional coordinates put every atom within 0.04 Å of its measured place."], "notes_on_the_results": {"notes": ["Relaxed CaH₂: space group Pnma, 12 atoms in the primitive cell, 12.28 Å³ per atom, 1.90 g/cm³", "Neighbours: Ca has 9 H at 2.27 to 2.66 Å. H1 has 4 Ca (2 at 2.27, 1 at 2.28 and 1 at 2.30 Å). H2 has 5 Ca (1 at 2.40, 2 at 2.53 and 2 at 2.66 Å). The shortest Ca–Ca distance is 3.55 Å.", "Formation energy: −0.483 eV per atom, from fcc Ca (space group Fm-3m) and H₂ molecules.", "Magnetism: no moments survive from a start with parallel spins.", "Band gap (revPBE): 3.10 eV, indirect, from a point near k = (0.33, 0, 0) to a point near k = (0.44, 0.37, 0). The least direct gap is 3.78 eV, at a point near k = (0.2, 0, 0.33). Here k is in the reciprocal axes of the conventional cell."]}, "run_times": {"this_calculation": ["revPBE single point, 2 runs (12 atoms): 8 s (60 k-points, spin-polarised) and 8 s (240 k-points) on 4 vCPUs (Intel Xeon).", "revPBE relaxation (12 atoms, 60 k-points, 6 steps): 7 s on 4 vCPUs (Intel Xeon).", "revPBE single point with band energies, 4 runs (12 atoms, 60 k-points): from 4 s (bands at 10 k-points) to 10 s (bands at 104 k-points) on 4 vCPUs (Intel Xeon), summing to 26 s.", "Together these used 3.3 vCPU-minutes."]}}